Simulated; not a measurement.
{"formula": "SrSn2S4", "space_group": "Pnma", "property": "electric field gradients and quadrupole couplings", "method": {"name": "r²SCAN+rVV10", "program": "dft", "known_error": "In our tests on 74 crystals, 83 quadrupole couplings of various elements lay typically 10% from the measured ones, and within 25% four times in five, though small ones can be far off."}, "notes": ["The gradients are for atoms at rest. Vzz is the tensor's principal value of largest size. A coupling is the size of eQVzz/h, for the isotope's tabulated quadrupole moment Q (Stone, IAEA, INDC(NDS)-0833, 2021). A site's number counts its element's sites in the structure's order.", "Spin–orbit coupling is left out, which can move the gradients at and beside Sn. In our tests it moved some heavy elements' by next to nothing, and Bi's in Bi₂Se₃ by over half.", "The remaining notes are on the crystal's structure and ground state.", "The gap in r²SCAN+rVV10 is typically 20 to 30% too narrow, by our tests."], "values": {"sites": {"Sr": {"Vzz_1e21_V_per_m2": 2.45, "asymmetry": 0.17, "isotope": "87Sr", "quadrupole_coupling_size_MHz": 18.1, "highest_NQR_line_MHz": 3.0}, "Sn1": {"Vzz_1e21_V_per_m2": -3.78, "asymmetry": 0.77}, "Sn2": {"Vzz_1e21_V_per_m2": -3.79, "asymmetry": 0.44}, "S1": {"Vzz_1e21_V_per_m2": 10.2, "asymmetry": 0.01, "Vzz_axis": "towards a neighbouring Sn", "isotope": "33S", "quadrupole_coupling_size_MHz": 17.2, "highest_NQR_line_MHz": 8.58}, "S2": {"Vzz_1e21_V_per_m2": 14.1, "asymmetry": 0.17, "Vzz_axis": "towards a neighbouring Sn", "isotope": "33S", "quadrupole_coupling_size_MHz": 23.7, "highest_NQR_line_MHz": 11.9}, "S3": {"Vzz_1e21_V_per_m2": 12.0, "asymmetry": 0.46, "Vzz_axis": "towards a neighbouring Sn", "isotope": "33S", "quadrupole_coupling_size_MHz": 20.2, "highest_NQR_line_MHz": 10.4}}}, "structure": {"cell": {"a": 14.498, "b": 8.43, "c": 6.68}, "sites": [["Sr", "4c", 0.2281, 0.25, 0.4845], ["Sn", "4a", 0, 0, 0], ["Sn", "4c", 0.41, 0.25, 0.9112], ["S", "4c", 0.0621, 0.25, 0.7359], ["S", "4c", 0.4101, 0.25, 0.267], ["S", "8d", 0.1644, 0.5283, 0.2504]], "relaxed_in": "r²SCAN+rVV10", "starting_structure": "a calculated one from the Alexandria database"}, "ground_state": {"method": "r²SCAN+rVV10", "program": "dft", "energy_above_hull_meV_per_atom": 83, "magnetic_order": "none"}, "notes_on_the_results": {"notes": ["By Löwdin's projections, S1's p orbital along the axis of Vzz holds 1.40 electrons, and the two across it 1.65 each on average; S2's p orbital along the axis of Vzz holds 1.32 electrons, and the two across it 1.69 each on average; S3's p orbital along the axis of Vzz holds 1.37 electrons, and the two across it 1.68 each on average. These counts move charge from anions to cations, so they compare only between sites with like neighbours, and to about 0.03 electron. In our tests such counts followed large changes of a gradient, but not always those of about 10%."]}, "run_times": {"this_property": ["r²SCAN+rVV10 single point with electric field gradients (28 atoms, 48 k-points): 12 s on 16 vCPUs (AMD EPYC).", "r²SCAN+rVV10 single point (28 atoms, 48 k-points): 29 s on 16 vCPUs (AMD EPYC).", "Together these used 11 vCPU-minutes."]}}